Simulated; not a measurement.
{"formula": "Ca2GaTaO6", "space_group": "P2_1/c", "property": "band gap under pressure", "method": {"name": "r²SCAN, from cells of slightly less and more volume with the shape and atoms relaxed, at 0 K", "program": "dft", "known_error": "In our tests of r²SCAN on nine mostly stiff crystals without moments, the gap's dE/d ln V was on average 1.0 eV from the measured one and its dE/dP 7 meV per GPa, though a soft crystal's error per GPa can be many times that."}, "notes": ["The slopes leave out spin–orbit coupling, which can change them.", "The remaining notes are on the crystal's structure and ground state.", "In a wide-gap oxide of Ti, V, Nb, Ta, Mo or W, the gap in r²SCAN is typically 0 to 15% below the measured edge of absorption, by our tests."], "values": {"gap_slope_with_pressure_meV_per_GPa": 27.7, "gap_slope_with_log_volume_eV": -5.12, "least_direct_gap_slope_with_log_volume_eV": -5.03, "hydrostatic_bulk_modulus_GPa": 185}, "structure": {"cell": {"a": 5.404, "b": 5.514, "c": 9.388, "beta": 124.96}, "sites": [["Ca", "4e", 0.2383, 0.045, 0.7486], ["Ga", "2a", 0, 0, 0], ["Ta", "2d", 0.5, 0, 0.5], ["O", "4e", 0.1639, 0.2073, 0.4573], ["O", "4e", 0.2494, 0.7086, 0.4555], ["O", "4e", 0.3332, 0.023, 0.2498]], "relaxed_in": "r²SCAN", "starting_structure": "a guess, made by putting other elements into a known structure and scaling its cell"}, "ground_state": {"method": "r²SCAN", "program": "dft", "energy_above_hull_meV_per_atom": 0, "band_gap_eV": 4.95, "band_gap_with_spin_orbit_eV": 4.88, "magnetic_order": "none"}, "notes_on_the_results": {"notes": ["With 2% less and more volume (steps of 0.02 in ln V), and the shape and atoms relaxed, the pressure changes by +3.86 and −3.53 GPa, which is a bulk modulus of 185 GPa. Each 1% of volume changes a by 0.33%, b by 0.32% and c by 0.35%, and the angles too.", "The r²SCAN gap changes by +99 meV when squeezed and by −106 meV when stretched, so dE/d ln V is −5.12 eV and dE/dP is 27.7 meV per GPa.", "The least direct gap changes by +98 meV when squeezed and by −103 meV when stretched, so its dE/d ln V is −5.03 eV and its dE/dP is 27.2 meV per GPa."]}, "run_times": {"this_property": ["r²SCAN relaxation in a fixed cell, 7 runs (20 atoms, 200 k-points): from 16 s (2 steps) to 38 s (4 steps) on 16 vCPUs (AMD EPYC), summing to 2.7 min.", "r²SCAN single point with band energies, 3 runs (20 atoms, 36 k-points): from 9 s (bands at 70 k-points) to 10 s (bands at 68 k-points) on 16 vCPUs (AMD EPYC), summing to 28 s.", "Together these used 51 vCPU-minutes."]}}